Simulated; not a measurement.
{"formula": "C6H4Cl2N2NiO", "space_group": "P2/c", "property": "effective masses", "method": {"name": "r²SCAN+rVV10 without spin–orbit coupling or phonons, as the bare bands' conductivity masses, averaged over each edge's carriers at 300 K", "program": "The DFT code and BoltzTraP2 26.3.1", "known_error": "We have no test on magnets or on bands as narrow as its electrons', whose masses depend strongly on the functional, and whose real carriers often hop as small polarons."}, "notes": ["A carrier's mass is the harmonic mean over directions.", "The distance to the next band is the least at one k-point, among the states within 0.1 eV of the edge.", "The moments are held in their order, which a real crystal may have lost at 300 K. Another order, even of nearly the same energy, can halve or double a heavy mass.", "Values are capped at 50 mₑ. A heavier mass is only rough, and the interpolation's noise can make it far too light.", "Coordinates of k are in the reciprocal axes of the conventional cell.", "The remaining notes are on the crystal's structure and ground state.", "Without a U, the gap in r²SCAN+rVV10 of a compound with moments on an open d shell can be several times too narrow.", "r²SCAN+rVV10 can choose the wrong magnetic order, or give one to a crystal that really has none."], "caution": "Some of these results are doubtful; see the notes after them.", "values": {"electron_mass_mₑ": 3.1, "electron_masses_by_direction_mₑ": {"along a": 1.9, "along b": 4.0, "normal to the ab plane": 4.8}, "electron_mass_within_layers_mₑ": 2.7, "electron_density_of_states_mass_mₑ": 2.7, "effective_density_of_conduction_states_at_300_K_per_cm3": 1.1e+20, "conduction_bottom_at": "zone-boundary point k = (0.5, 0, 0)", "distance_to_the_next_conduction_band_of_its_spin_eV": 0.0, "hole_mass_mₑ": 1.6, "hole_masses_by_direction_mₑ": {"along a": 0.54, "along b": "over 50", "normal to the ab plane": "over 50"}, "hole_mass_within_layers_mₑ": 1.1, "hole_density_of_states_mass_mₑ": 4.7, "effective_density_of_valence_states_at_300_K_per_cm3": 2.6e+20, "valence_top_at": "zone-boundary point k = (0, 0.5, 0)", "distance_to_the_next_valence_band_of_its_spin_eV": 0.28}, "structure": {"cell": {"a": 3.496, "b": 8.856, "c": 11.833, "beta": 95.26}, "sites": [["Ni", "2a", 0, 0, 0], ["C", "4g", 0.0283, 0.249, 0.1908], ["C", "4g", 0.0378, 0.4847, 0.6917], ["C", "4g", 0.0674, 0.3854, 0.131], ["O", "2e", 0, 0.02, 0.25], ["N", "4g", 0.0391, 0.1066, 0.157], ["H", "4g", 0.072, 0.3763, 0.6514], ["H", "4g", 0.1258, 0.3835, 0.043], ["Cl", "4g", 0.4848, 0.1646, 0.9375]], "relaxed_in": "r²SCAN+rVV10", "starting_structure": "a measured one from the Crystallography Open Database"}, "ground_state": {"method": "r²SCAN+rVV10", "program": "dft", "energy_above_hull_meV_per_atom": 385, "magnetic_order": "antiferromagnetic"}, "notes_on_the_results": {"notes": ["Holes, whose edge lies at the zone-boundary point k = (0, 0.5, 0): 0.54 mₑ along a, 180 along b and 43000 normal to the ab plane, with a harmonic mean of 1.61. Within the layers the mass runs from 0.54 mₑ along a to 43000 normal to the ab plane, with a harmonic mean of 1.08, or 1.07 with the heavier counted as 50. Their density-of-states mass, with all bands and valleys, is 4.75 mₑ. At the edge's own wavevector, the next band of its spin lies 0.39 eV lower. Among the states within 0.1 eV of the edge, that vertical distance falls to about 0.28 eV.", "The gap of these bands, 1.43 eV, is well under HSE06's, 2.46, but HSE06 can overstate the gaps of such compounds, so either may be the nearer."]}, "run_times": {"this_property": ["r²SCAN+rVV10 single point with band energies, 5 runs (32 atoms, 120 k-points, spin-polarised): from 40 s (bands at 74 k-points) to 87 s (bands at 320 k-points) on 16 vCPUs (AMD EPYC), summing to 5.3 min.", "BoltzTraP2, band interpolation and Boltzmann transport (32 atoms, 12 bands, 598 irreducible k-points): 8 s on 4 vCPUs (AMD EPYC).", "Together these used 85 vCPU-minutes."]}}